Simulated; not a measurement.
{"formula": "SrLaZn10", "space_group": "Pmmm", "property": "plasma frequency and Fermi velocity", "method": {"name": "r²SCAN", "program": "The DFT code and BoltzTraP2 26.3.1", "known_error": "In our tests on 28 metals, its plasma frequencies missed the measured ones by 13% in the median and were mostly too high, most of all in the magnets Fe and FeSn, at 1.7 and 2.6 times the measured."}, "notes": ["BoltzTraP2 interpolated the bands from 1089 irreducible k-points. The sums over the Fermi surface are at 300 K, without spin–orbit coupling. The plasma frequency is Drude's, unscreened. All electrons are taken to have one mean free path λ, which isn't calculated. Correlations that make electrons heavier are left out."], "structure": {"cell": {"a": 4.202, "b": 5.459, "c": 9.427}, "sites": [["Sr", "1a", 0, 0, 0], ["La", "1g", 0, 0.5, 0.5], ["Zn", "1d", 0.5, 0, 0.5], ["Zn", "1f", 0.5, 0.5, 0], ["Zn", "2q", 0, 0, 0.3311], ["Zn", "2r", 0, 0.5, 0.1643], ["Zn", "4v", 0.5, 0.2544, 0.2554]], "relaxed_in": "r²SCAN", "starting_structure": "a calculated one from the Alexandria database"}, "values": {"plasma_frequency_eV": 4.65, "rms_fermi_velocity_1e5_m_per_s": 6.68, "resistivity_times_mean_free_path_1e-16_ohm_m2": 16.5, "lowest_plasma_frequency_eV": 3.89, "highest_plasma_frequency_eV": 5.55, "resistivity_times_mean_free_path_along_best_axis_1e-16_ohm_m2": 12.6, "resistivity_times_mean_free_path_along_worst_axis_1e-16_ohm_m2": 21.9}, "ground_state": {"method": "r²SCAN", "program": "dft", "energy_above_hull_meV_per_atom": 10, "magnetic_order": "none"}, "notes_on_the_results": {"notes": ["The plasma frequency is 5.55 eV along a, 4.35 along b and 3.89 along c, with a root mean square of 4.65. On their own k-mesh, these sums have 0.33 states per eV and atom at the Fermi level.", "The resistivity times λ is 12.6 × 10⁻¹⁶ Ω m² along a, 17.7 along b and 21.9 along c, with a harmonic mean of 16.5."]}, "run_times": {"this_property": ["r²SCAN single point with band energies, 8 runs (12 atoms, 210 k-points): from 10 s (bands at 72 k-points) to 27 s (bands at 320 k-points) on 16 vCPUs (AMD EPYC), summing to 2.5 min.", "BoltzTraP2, band interpolation and Boltzmann transport, 4 runs (12 atoms): from 7 s (9 bands, 72 irreducible k-points) to 13 s (8 bands, 1,089 irreducible k-points) on 4 vCPUs (Intel Xeon), summing to 37 s.", "Together these used 43 vCPU-minutes."]}}